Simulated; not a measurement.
{"formula": "Cs2HfBr6", "space_group": "Fm-3m", "property": "effective masses", "method": {"name": "r²SCAN+rVV10 without spin–orbit coupling or phonons, as the bare bands' conductivity masses, averaged over each edge's carriers at 300 K", "program": "The DFT code and BoltzTraP2 26.3.1", "known_error": "In our tests against HSE06 with spin–orbit coupling, r²SCAN's mean masses were 8% off for the electrons of 12 semiconductors and 13% off for the holes of nine, which were mostly too light."}, "notes": ["The distance to the next band is the least at one k-point, among the states within 0.1 eV of the edge.", "Spin–orbit coupling splits a degenerate valence top, and in our tests on nine cubic crystals made the holes' density-of-states mass 1.8 times lighter.", "The remaining notes are on the crystal's structure and ground state.", "The gap of a halide in r²SCAN+rVV10 is typically 25 to 35% too narrow, by our tests.", "With spin–orbit coupling a gap in r²SCAN+rVV10 is usually too narrow, so it needn't be nearer the real one than the gap without."], "caution": "Some of these results are doubtful; see the notes after them.", "values": {"electron_mass_mₑ": 1.8, "electron_density_of_states_mass_mₑ": 6.8, "effective_density_of_conduction_states_at_300_K_per_cm3": 4.4e+20, "conduction_bottom_at": "X", "distance_to_the_next_conduction_band_eV": 0.0, "hole_mass_mₑ": 1.7, "hole_density_of_states_mass_mₑ": 6.3, "effective_density_of_valence_states_at_300_K_per_cm3": 4e+20, "valence_top_at": "Γ", "distance_to_the_next_valence_band_eV": 0.0}, "structure": {"cell": {"a": 10.764}, "sites": [["Cs", "8c", 0.25, 0.25, 0.25], ["Hf", "4a", 0, 0, 0], ["Br", "24e", 0.2427, 0, 0]], "relaxed_in": "r²SCAN+rVV10", "starting_structure": "a calculated one from the Materials Project"}, "ground_state": {"method": "r²SCAN+rVV10", "program": "dft", "energy_above_hull_meV_per_atom": 0, "magnetic_order": "none"}, "notes_on_the_results": {"notes": ["Three bands meet at the valence top, to within 5 meV.", "With spin–orbit coupling the conduction bottom is at Γ, so the electrons' masses may differ from these."]}, "run_times": {"this_property": ["r²SCAN+rVV10 single point with band energies, 3 runs (9 atoms, 3×3×3 k-mesh): from 4 s (bands at 3 k-points) to 14 s (bands at 16 k-points) on 4 vCPUs (Intel Xeon), summing to 24 s.", "r²SCAN+rVV10 single point with band energies, 4 runs (9 atoms, 3×3×3 k-mesh): from 6 s (bands at 158 k-points) to 15 s (bands at 80 k-points) on 16 vCPUs, summing to 42 s.", "BoltzTraP2, band interpolation and Boltzmann transport (9 atoms, 9 bands, 233 irreducible k-points): 16 s on 4 vCPUs (Intel Xeon).", "Together these used 14 vCPU-minutes."]}}